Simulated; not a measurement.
{"formula": "PaGe3", "space_group": "Pm-3m", "property": "orbital make-up of the electronic states", "method": {"name": "r²SCAN, with Löwdin's projections of the states", "program": "our DFT code", "known_error": "In our tests on 61 crystals, our DFT code and VASP agreed within 0.05 eV on a centre and 1 point on a share nine times in ten, but another choice of orbitals often changes a share by 10 to 60% of itself, and typically moves a centre by 0.1 eV, or by 0.3 for an early metal's d and 0.7 for a metal's p."}, "notes": ["Our DFT code projects the states on free atoms' orbitals, made orthogonal by Löwdin's method, and our own script averages over energy, so counts and shares are approximate.", "A shell's centre is the mean energy of the middle 80% of its filled states, over all its element's atoms, and its marks are the means around their 10% and 90% points. Its count includes its share of the bonds, so a formally empty shell has one too.", "Energies are from the Fermi level, and states are counted down to −12 eV, or −17 for Pa 6d, Ge 4s and Ge 4p. A shell may have gaps between its marks, so its centre is a mean and needn't be a level. Weight in a distant band can pull a mark far out, and the centre too.", "In reality the 5f states of Pa are much changed by spin–orbit coupling and by correlation, which are left out, so their figures are only a rough guide.", "Densities of states are of both spins, and are converged to about 5%, except beside narrow peaks and in dips. Those at the Fermi level are averaged over about 0.1 eV, so beside a steep edge they take in its tail.", "The rest of the states lies in shells that aren't named, such as most elements' outer s, or in no orbital, as between the atoms. Most metals' empty p shells aren't projected on, so their neighbours' counts and shares take in part of that weight.", "The d shell of Pa is wide enough to take in part of the neighbours' states, so its weight in the filled states and at the Fermi level can be too high.", "The remaining notes are on the crystal's structure and ground state.", "Few compounds of Pa have been made, so a missing competing phase is likelier than usual.", "DFT can miss strong correlation in the 5f bands of protactinium, so the real states at the Fermi level may be quite different."], "structure": {"cell": {"a": 4.254}, "sites": [["Pa", "1a", 0, 0, 0], ["Ge", "3c", 0, 0.5, 0.5]], "relaxed_in": "r²SCAN", "starting_structure": "a calculated one from the Materials Project"}, "values": {"filled_shells": {"Pa 6d": {"electrons_per_atom": 3.2, "centre_eV": -4.27, "lower_mark_eV": -9.2, "upper_mark_eV": -1.1}, "Pa 5f": {"electrons_per_atom": 1.9, "centre_eV": -1.04, "lower_mark_eV": -3.9, "upper_mark_eV": -0.2}, "Ge 4s": {"electrons_per_atom": 1.3, "centre_eV": -8.19, "lower_mark_eV": -10.8, "upper_mark_eV": -3.4}, "Ge 4p": {"electrons_per_atom": 2.3, "centre_eV": -3.14, "lower_mark_eV": -8.0, "upper_mark_eV": -0.7}}, "states_at_the_fermi_level_per_eV_per_atom": 0.64, "mean_states_per_eV_per_atom_in_ranges_from_the_fermi_level": {"−1.5 to 0 eV": 0.57, "−0.3 to 0 eV": 0.67, "0 to 0.3 eV": 0.6, "0 to 1.5 eV": 1.34}, "shares_at_the_fermi_level_percent": {"Pa 5f": 52, "Ge 4p": 32, "Pa 6d": 10, "Ge 4s": 4, "the rest": 2}, "states_at_the_fermi_level_per_eV_per_atom_of_its_element": {"Pa 6d": 0.24, "Pa 5f": 1.31, "Ge 4s": 0.035, "Ge 4p": 0.28}}, "ground_state": {"method": "r²SCAN", "program": "our DFT code", "energy_above_hull_meV_per_atom": 0, "magnetic_order": "none"}, "notes_on_the_results": {"notes": ["Within 1.5 eV of the Fermi level the density of states, per eV and atom and averaged over about 0.1 eV, is highest (3.73) at +1.30 eV. Within 1.5 eV of the Fermi level it is lowest (0.36) at −1.20 eV."]}, "run_times": {"this_property": ["Our DFT code, r²SCAN single point with density of states (4 atoms, 8×8×8 k-mesh, 16×16×16 k-mesh for the density of states): 7 s on 4 vCPUs (AMD EPYC)."]}}